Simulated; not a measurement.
{"material": "amorphous SiO₂/largely crystalline HfO₂ with an oxide layer of 75% Tb and 25% Pr", "family": "dipole layers between amorphous silica and largely crystalline hafnia", "design": {"dopant": "Pr", "codopant": "Tb", "share": 75}, "added_cations_1e14_per_cm2": {"Pr": 1.81, "Tb": 5.44}, "method": "Learned potentials made this structure. NEP89 quenched the two films, and PET-MAD relaxed them, and then, with every mass set to 25 u, melted the middle of the stack at 5000 K, held it at 3200 K for 4.5 ps, cooled it to 1400 K in 9 ps and then to 100 K, and relaxed it. r²SCAN in our DFT code at 500 eV (PAW, Γ point, dipole correction) then relaxed it for up to 12 steps, towards 0.12 eV/Å. Atoms tagged 0 stayed where the potentials put them, and those tagged 2 moved as one body. The undoped stacks' and crystalline oxides' values were calculated beforehand in our DFT code, with the same PAW files. A threshold shift is the vacuum step of a blank, which is the same stack with a layer of HfO₂, less this stack's. The learned potential is poor for open 4f shells, so it melted La in place of Pr, and only the DFT relaxation tells the two apart. There Pr is trivalent, with its 4f electrons held in the core, so their levels are left out of the gap. The learned potential is poor for open 4f shells, so it melted Y in place of Tb, and only the DFT relaxation tells the two apart. There Tb is trivalent, with its 4f electrons held in the core, so their levels are left out of the gap.", "check_against_measurements": "This method missed its check: for six elements, differences between mean shifts were 0.32 V off, where 0.25 was allowed and predicting no change gives 0.44. That supports a large change's direction, and not its size. The other quantities are unchecked. No measured shift was compared for Pr. No measured shift was compared for Tb.", "limits": "There is no silicon channel, gate metal or fixed charge, and the layer was put at the interface by hand. The potentials have no explicit long-range electrostatics. PET-MAD's energies favour large dipoles more than r²SCAN's do, so it probably exaggerates differences between layers. The slab's free faces can set its gap. The melt's height is fixed by an assumed volume for each oxide, which the added thickness mostly repeats.", "note": "This is one small glass. Its step scatters from glass to glass by 0.6 to 1.2 V, depending on the layer, so only the mean of many is a prediction. A state's shares are as our DFT code divides it among the atoms, and another division would give other shares.", "caution": "Some of these results are doubtful; see the notes after them.", "zero_of_the_shifts": "The blank only adds HfO₂ to HfO₂, which should shift nothing, yet its vacuum step lies 0.26 ± 0.05 V from that of the stack with no layer, for an unknown cause. So the zero of these shifts is unsure by about that much, and those from the blank were mostly more negative than the measured ones.", "threshold_shift_of_all_cells_V": {"mean": -0.464, "standard_error": 0.074, "cells": 128, "mean_from_the_stack_with_no_layer": -0.199}, "r2SCAN": {"vacuum_step_hafnia_less_silica_eV": 1.174, "slab_gap_eV": 1.074, "highest_filled_state_shares": {"Si": 0.01, "O": 0.93, "Hf": 0.01, "Tb": 0.02, "Pr": 0.04}, "lowest_empty_state_shares": {"Si": 0.51, "O": 0.48, "Hf": 0.0, "Tb": 0.0, "Pr": 0.0}, "threshold_shift_V": -3.266, "largest_force_left_eV_per_angstrom": 0.195, "dopants": {"Pr": {"effective_coordination_number": 4.95, "oxygen_bond_angstrom": 2.383, "share_of_its_oxygens_on_Si": 0.75, "share_of_its_oxygens_on_Hf": 0.5}, "Tb": {"effective_coordination_number": 5.07, "oxygen_bond_angstrom": 2.261, "share_of_its_oxygens_on_Si": 0.21, "share_of_its_oxygens_on_Hf": 0.79}}, "Si_O_Si_bridges": 41, "oxygens_on_one_Si": 13, "O_O_bonds": 0}, "structure_from_the_learned_potentials": {"cell_angstrom": [10.5, 10.5, 29.0], "elements": "Si O Si Si Si O O O O Si O O Si O O O O O Si O O Si O O Si Si O Si O Si O O O O Si O O Si O Si O O O Si Si O Si Si Si O Si O O O Si O O O O O O O O Si O O O O O Si O O O Hf Hf Hf Hf Hf Hf O Hf O Hf O O O O O Hf Hf O O O O Hf O O O Hf O O O O O Hf O O O O Hf Hf Hf Hf O O O O O O O O Hf O Hf O O O Hf O O O O Hf O O O O Hf O Hf O O Hf O O O Tb O Tb Pr Tb O O Pr O Tb O Tb O O O O O Tb", "tags": "11110110001110111110001100100110001001000111100100111100011001000011011112122121111121212221122221111212121121221211221111211221112211222222122211111111111111111111", "positions_angstrom": [[10.274, 10.382, 15.34], [0.771, 4.233, 14.19], [5.63, 7.711, 13.296], [2.33, 7.353, 9.319], [8.864, 7.868, 6.176], [10.372, 2.323, 11.861], [1.388, 6.29, 10.189], [5.533, 2.681, 6.514], [7.373, 4.471, 5.874], [2.384, 2.802, 8.729], [3.187, 9.786, 12.468], [9.265, 3.952, 10.119], [4.984, 5.016, 11.8], [10.433, 10.126, 8.404], [4.75, 10.142, 10.265], [9.197, 1.396, 9.635], [4.159, 7.767, 14.0], [3.217, 1.675, 9.53], [8.616, 7.156, 9.084], [9.747, 3.645, 5.225], [7.304, 3.575, 8.318], [9.928, 2.061, 5.605], [5.086, 4.002, 19.191], [0.864, 10.444, 11.576], [4.35, 5.27, 8.634], [6.373, 3.944, 7.024], [2.538, 8.641, 10.253], [0.784, 9.171, 7.392], [3.167, 4.187, 8.514], [0.309, 6.778, 11.325], [10.071, 5.716, 12.268], [6.188, 0.344, 5.495], [8.029, 0.079, 7.34], [1.421, 7.861, 8.078], [10.142, 2.59, 10.342], [2.064, 2.247, 7.266], [4.922, 0.519, 7.848], [6.1, 2.195, 11.547], [10.311, 8.581, 6.255], [8.949, 4.845, 6.006], [3.718, 6.763, 8.713], [10.331, 1.246, 14.37], [1.172, 9.758, 15.765], [8.495, 4.463, 8.86], [4.676, 0.985, 9.374], [1.906, 10.106, 6.709], [2.13, 1.106, 6.133], [9.83, 4.856, 13.699], [5.07, 1.144, 6.347], [5.334, 5.141, 7.365], [4.682, 10.184, 11.888], [5.758, 9.12, 12.433], [5.715, 2.078, 9.934], [7.768, 5.87, 9.358], [7.746, 10.481, 5.734], [3.649, 1.097, 5.549], [9.071, 6.394, 5.501], [4.937, 5.086, 10.141], [5.732, 6.399, 12.302], [9.815, 1.931, 7.234], [0.899, 1.515, 5.134], [5.943, 3.72, 12.05], [9.45, 4.824, 7.563], [9.256, 0.728, 8.173], [8.181, 7.773, 7.661], [7.981, 8.925, 5.295], [1.015, 7.93, 12.2], [7.528, 1.597, 11.753], [8.751, 1.072, 5.017], [1.868, 9.245, 11.621], [6.935, 7.708, 14.25], [1.004, 2.942, 9.529], [10.293, 8.577, 18.662], [7.1, 9.086, 23.553], [7.493, 9.402, 15.426], [8.85, 6.502, 22.454], [5.348, 1.25, 22.452], [3.645, 5.319, 19.818], [5.348, 6.499, 22.456], [3.107, 1.33, 14.744], [6.894, 4.875, 19.787], [5.409, 6.257, 20.393], [9.0, 1.858, 18.227], [5.199, 9.257, 19.272], [1.847, 10.38, 23.923], [10.322, 3.172, 19.167], [0.103, 5.093, 21.975], [0.371, 0.867, 18.25], [0.099, 9.088, 23.554], [1.848, 6.5, 22.459], [0.095, 10.342, 21.97], [5.19, 6.034, 15.918], [1.851, 1.104, 20.359], [3.597, 10.337, 21.968], [0.099, 3.836, 23.556], [7.1, 2.363, 22.164], [1.846, 2.686, 23.98], [1.76, 6.328, 20.33], [8.742, 7.313, 18.5], [1.733, 6.252, 15.987], [5.62, 9.529, 15.992], [8.85, 7.937, 23.981], [7.581, 3.172, 19.006], [5.348, 10.378, 23.925], [6.938, 10.272, 19.828], [0.1, 7.618, 22.164], [8.642, 3.753, 13.673], [9.452, 3.119, 16.587], [8.847, 10.379, 23.929], [1.787, 2.342, 18.511], [8.85, 1.25, 22.454], [3.599, 9.086, 23.552], [0.349, 10.132, 19.828], [1.848, 7.94, 23.983], [5.376, 1.084, 20.372], [2.12, 9.155, 19.629], [7.101, 10.336, 21.968], [3.598, 7.612, 22.167], [6.766, 3.229, 16.027], [7.726, 8.491, 19.615], [7.149, 0.785, 18.108], [8.281, 2.33, 15.066], [0.098, 2.37, 22.161], [0.455, 4.745, 16.307], [8.874, 5.944, 20.226], [7.1, 7.613, 22.165], [8.846, 5.128, 23.926], [3.669, 10.442, 19.765], [8.913, 0.718, 20.148], [7.448, 0.677, 14.34], [5.349, 2.686, 23.978], [3.595, 5.085, 21.972], [0.274, 4.965, 19.88], [3.581, 1.35, 18.277], [7.096, 5.087, 21.97], [3.598, 2.363, 22.165], [5.347, 5.128, 23.928], [3.597, 3.835, 23.556], [8.85, 2.687, 23.982], [1.846, 1.252, 22.45], [3.551, 6.452, 18.272], [5.349, 7.937, 23.979], [7.099, 3.834, 23.554], [1.848, 5.129, 23.935], [9.625, 7.553, 10.226], [3.365, 8.769, 17.098], [5.204, 7.796, 17.555], [7.194, 5.862, 18.086], [1.748, 7.667, 17.859], [9.124, 0.229, 12.436], [7.243, 5.651, 15.827], [3.65, 4.827, 12.69], [7.884, 7.867, 16.756], [1.911, 2.209, 13.317], [9.056, 0.366, 16.412], [5.671, 2.387, 17.87], [4.936, 1.242, 12.29], [3.434, 9.795, 15.265], [1.82, 3.445, 16.86], [9.435, 5.727, 15.029], [9.404, 9.324, 14.404], [10.439, 5.856, 18.028], [2.159, 3.907, 19.702], [3.441, 5.846, 14.754]]}, "structure_after_r2SCAN": {"cell_angstrom": [10.5, 10.5, 29.0], "elements": "Si O Si Si Si O O O O Si O O Si O O O O O Si O O Si O O Si Si O Si O Si O O O O Si O O Si O Si O O O Si Si O Si Si Si O Si O O O Si O O O O O O O O Si O O O O O Si O O O Hf Hf Hf Hf Hf Hf O Hf O Hf O O O O O Hf Hf O O O O Hf O O O Hf O O O O O Hf O O O O Hf Hf Hf Hf O O O O O O O O Hf O Hf O O O Hf O O O O Hf O O O O Hf O Hf O O Hf O O O Tb O Tb Pr Tb O O Pr O Tb O Tb O O O O O Tb", "tags": "11110110001110111110001100100110001001000111100100111100011001000011011112122121111121212221122221111212121121221211221111211221112211222222122211111111111111111111", "positions_angstrom": [[10.799, 10.348, 15.208], [1.079, 4.229, 14.007], [5.992, 7.626, 13.219], [2.356, 7.39, 9.31], [8.864, 7.868, 6.176], [10.424, 2.36, 11.856], [1.432, 6.367, 10.217], [5.533, 2.681, 6.514], [7.373, 4.471, 5.874], [2.384, 2.802, 8.729], [3.442, 9.536, 12.448], [9.274, 3.974, 10.116], [5.217, 4.866, 11.752], [10.433, 10.126, 8.404], [4.779, 10.077, 10.184], [9.259, 1.417, 9.615], [4.609, 7.705, 14.07], [3.266, 1.711, 9.534], [8.592, 7.18, 9.092], [9.747, 3.645, 5.225], [7.304, 3.575, 8.318], [9.928, 2.061, 5.605], [5.741, 3.919, 19.014], [1.341, 10.725, 11.539], [4.35, 5.27, 8.634], [6.373, 3.944, 7.024], [2.596, 8.711, 10.165], [0.784, 9.171, 7.392], [3.167, 4.187, 8.514], [0.347, 6.906, 11.31], [10.201, 5.819, 12.263], [6.188, 0.344, 5.495], [8.029, 0.079, 7.34], [1.421, 7.861, 8.078], [10.162, 2.622, 10.347], [2.064, 2.247, 7.266], [4.922, 0.519, 7.848], [6.316, 2.018, 11.474], [10.311, 8.581, 6.255], [8.949, 4.845, 6.006], [3.718, 6.763, 8.713], [10.825, 1.187, 14.186], [1.67, 9.706, 15.672], [8.49, 4.468, 8.863], [4.701, 0.964, 9.378], [1.906, 10.106, 6.709], [2.13, 1.106, 6.133], [10.133, 4.921, 13.687], [5.07, 1.144, 6.347], [5.334, 5.141, 7.365], [4.876, 10.019, 11.806], [5.968, 8.904, 12.149], [5.819, 1.986, 9.884], [7.774, 5.881, 9.353], [7.746, 10.481, 5.734], [3.649, 1.097, 5.549], [9.071, 6.394, 5.501], [5.024, 5.058, 10.103], [5.965, 6.217, 12.331], [9.815, 1.931, 7.234], [0.899, 1.515, 5.134], [6.211, 3.576, 11.906], [9.45, 4.824, 7.563], [9.256, 0.728, 8.173], [8.181, 7.773, 7.661], [7.981, 8.925, 5.295], [0.95, 8.199, 12.056], [7.703, 1.33, 11.604], [8.751, 1.072, 5.017], [2.071, 9.343, 11.575], [7.421, 7.824, 13.938], [1.009, 2.977, 9.512], [10.946, 8.551, 18.357], [7.76, 8.967, 23.319], [7.957, 9.307, 15.26], [9.51, 6.383, 22.22], [6.008, 1.131, 22.217], [4.313, 5.225, 19.584], [6.008, 6.381, 22.221], [3.488, 1.29, 14.549], [7.553, 4.797, 19.614], [6.061, 6.176, 20.152], [9.61, 1.791, 18.09], [5.961, 9.01, 19.183], [2.507, 10.262, 23.688], [10.976, 3.094, 18.953], [0.763, 4.974, 21.74], [0.982, 0.798, 18.025], [0.759, 8.97, 23.32], [2.508, 6.381, 22.224], [0.755, 10.224, 21.735], [5.909, 5.903, 15.697], [2.519, 0.98, 20.077], [4.257, 10.219, 21.733], [0.759, 3.718, 23.321], [7.76, 2.244, 21.929], [2.506, 2.568, 23.745], [2.425, 6.243, 20.036], [9.391, 7.291, 18.334], [2.305, 6.226, 15.849], [6.088, 9.468, 15.818], [9.51, 7.819, 23.747], [8.205, 3.082, 18.857], [6.008, 10.26, 23.69], [7.606, 10.107, 19.665], [0.76, 7.5, 21.929], [8.887, 3.872, 13.77], [9.902, 3.222, 16.431], [9.507, 10.26, 23.694], [2.414, 2.24, 18.293], [9.51, 1.132, 22.219], [4.259, 8.967, 23.318], [0.955, 10.061, 19.626], [2.508, 7.821, 23.748], [5.977, 0.936, 20.05], [2.66, 8.977, 19.661], [7.761, 10.217, 21.734], [4.258, 7.494, 21.932], [7.24, 2.912, 15.971], [8.645, 8.432, 19.657], [7.831, 0.617, 17.958], [8.807, 2.19, 14.992], [0.758, 2.252, 21.926], [0.996, 4.732, 16.172], [9.524, 5.835, 20.018], [7.76, 7.494, 21.93], [9.506, 5.01, 23.691], [4.272, 10.141, 19.358], [9.575, 0.696, 19.972], [7.96, 0.597, 14.164], [6.009, 2.568, 23.744], [4.255, 4.967, 21.738], [0.924, 4.858, 19.684], [4.153, 1.19, 17.954], [7.756, 4.968, 21.736], [4.258, 2.245, 21.93], [6.007, 5.009, 23.694], [4.257, 3.716, 23.321], [9.51, 2.568, 23.747], [2.506, 1.133, 22.216], [4.258, 6.308, 17.964], [6.009, 7.819, 23.744], [7.759, 3.716, 23.319], [2.508, 5.011, 23.7], [9.619, 7.602, 10.199], [3.993, 9.006, 17.418], [5.904, 7.704, 17.366], [7.851, 5.826, 17.922], [2.397, 7.541, 17.869], [9.513, 0.18, 12.368], [7.838, 5.102, 15.843], [3.906, 4.591, 12.652], [8.296, 8.064, 16.799], [2.242, 2.245, 13.125], [9.624, 0.472, 16.231], [6.233, 2.128, 17.908], [5.145, 1.073, 12.221], [3.873, 9.866, 15.344], [2.36, 3.413, 16.636], [9.898, 5.817, 15.027], [9.911, 9.286, 14.311], [11.056, 5.817, 17.878], [2.822, 3.814, 19.459], [4.034, 5.671, 14.742]]}, "notes_on_the_results": {"known_limit": "Where our DFT code holds a lanthanide's 4f shell in the core, it uses pslibrary's PAW files with an added f projector. That projector was set by agreement with VASP, so a repeat in VASP isn't wholly independent. "}, "run_times": ["melt and quench of 2 cells with the learned potential PET-MAD, 64 runs (164 atoms): 2,642 to 5,636 s each on 4 vCPUs (AMD EPYC, Intel Xeon).", "r²SCAN relaxation in our DFT code, 128 runs (164 atoms): 145 to 1,518 s each on 16 vCPUs (AMD EPYC, Intel Xeon).", "HSE06 single point in our DFT code, 4 runs (164 atoms): 459 to 726 s each on 16 vCPUs (AMD EPYC)."]}